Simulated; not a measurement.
{"formula": "K2ZrTeS2", "space_group": "Cmcm", "property": "relaxed structure and formation energy", "method": {"name": "r²SCAN+rVV10", "program": "dft"}, "notes": ["A learned potential took the relaxation's first steps, and DFT finished it. No distortion of lower symmetry was looked for, except any that an order of spins or orbitals brings, so the crystal may be unstable against one.", "The values with spin–orbit coupling rest on a further run, with no atom moved. All the others leave it out.", "The hull is built from a list of measured and predicted phases of these elements, in the same method. Most of those were relaxed by a learned potential and then loosely by DFT, which in a few left the potential's cell as it was.", "In our tests the cohesive energies of 22 transition metals missed by 0.4 eV per atom on average, and a compound carries its elements' errors in proportion.", "The formation energy is relative to bcc K, ω-Zr (lower in r²SCAN+rVV10 than its usual form), trigonal Te and orthorhombic S₈.", "Our list of phases has no other structure of this formula, so none was compared.", "The gap in r²SCAN+rVV10 is typically 20 to 30% too narrow, by our tests."], "values": {"formation_energy_eV_per_atom": -1.58, "energy_above_hull_meV_per_atom": 0, "cohesive_energy_eV_per_atom": 4.33, "band_gap_eV": 1.26, "gap_is_direct": true, "least_direct_gap_eV": 1.26, "density_g_per_cm3": 3.26, "volume_Å3_per_atom": 30.64, "magnetic_order": "none", "formation_energy_with_spin_orbit_eV_per_atom": -1.578, "band_gap_with_spin_orbit_eV": 1.22, "least_direct_gap_with_spin_orbit_eV": 1.22, "dimensions_of_bonding": 3, "is_polar": false, "nearest_neighbours_Å": {"Zr–S": 2.52, "Zr–Te": 2.7, "K–S": 3.23}, "neighbours": {"K": "4 S (2 at 3.23 and 2 at 3.36 Å), 4 Te (1 at 3.57, 2 at 3.98 and 1 at 4.19 Å), 3 K (1 at 3.98 and 2 at 4.05 Å) and 2 Zr at 3.99 and 4.09 Å", "Zr": "4 S at 2.52 Å and 1 Te at 2.70 Å [ZrS₄Te square pyramid]", "Te": "1 Zr at 2.70 Å and 8 K (2 at 3.57, 4 at 3.98 and 2 at 4.19 Å)", "S": "2 Zr at 2.52 Å (94° apart) and 4 K (2 at 3.23 and 2 at 3.36 Å)"}, "shortest_distances_of_other_pairs_Å": {"Zr–Zr": 3.68}, "lowest_mixture_of_other_formulas": [{"formula": "K2ZrS3", "space_group": "C2/m", "share_of_atoms": 0.667, "formation_energy_eV_per_atom": -1.74, "structure_is_by_analogy": true}, {"formula": "K2ZrTe3", "space_group": "P2_1/m", "share_of_atoms": 0.333, "formation_energy_eV_per_atom": -1.216, "structure_is_from": "OQMD"}], "energy_above_that_mixture_meV_per_atom": -14}, "structure": {"cell": {"a": 11.686, "b": 9.233, "c": 6.815}, "sites": [["K", "8g", 0.1705, 0.1876, 0.25], ["Zr", "4c", 0, 0.5749, 0.25], ["Te", "4c", 0, 0.8671, 0.25], ["S", "8e", 0.3525, 0, 0]], "relaxed_in": "r²SCAN+rVV10", "before_relaxation": {"source": "a guess, made by putting other elements into another crystal's structure, and relaxing or resizing it with learned potentials", "space_group": "Cmcm", "cell": {"a": 11.9, "b": 9.301, "c": 6.859}, "sites": [["K", "8g", 0.1718, 0.1823, 0.25], ["Zr", "4c", 0, 0.5739, 0.25], ["Te", "4c", 0, 0.864, 0.25], ["S", "8e", 0.3557, 0, 0]]}}, "notes_on_the_results": {"notes": ["Through its 1 Te and 4 S, Zr shares edges with 2 Zr. That count leaves out K.", "The relaxed crystal is itself among the listed phases, one built by analogy with a form of K₂TiTeS₂.", "No moments survive from a start with parallel spins.", "The band gap is direct, at the zone-boundary point k = (1, 0, 0). Here k is in the reciprocal axes of the conventional cell."], "on_the_method": {"known_error": "On compounds with a large volume per atom in our tests, it missed measured formation enthalpies by 0.06 eV per atom and volumes by 1.7% on average. Its competing phases and elements may have used any of our builds. Put on one zero, their energies agreed within 0.13 meV per atom in nine of ten, but about one magnetic run in fifty ended in another state."}}, "run_times": {"relaxation_and_ground_state": ["The learned potential PET-MAD, first guess at the structure, which DFT may not use (12 atoms): 8 s on 4 vCPUs (AMD EPYC).", "r²SCAN+rVV10 single point, 3 runs (12 atoms): from 10 s (3×3×3 k-mesh) to 29 s (36 k-points, spin-polarised) on 4 vCPUs (Intel Xeon), summing to 51 s.", "r²SCAN+rVV10 relaxation (12 atoms, 36 k-points, 6 steps): 7 s on 16 vCPUs (AMD EPYC).", "r²SCAN+rVV10 single point with band energies (12 atoms, 36 k-points, bands at 56 k-points): 6 s on 16 vCPUs (AMD EPYC).", "r²SCAN+rVV10 single point with band energies (12 atoms, 36 k-points, bands at 4 k-points): 14 s on 4 vCPUs (Intel Xeon).", "r²SCAN+rVV10+SOC single point with band energies (12 atoms, 3×3×3 k-mesh, bands at 10 k-points): 7 s on 16 vCPUs (Intel Xeon).", "Together these used 10 vCPU-minutes."]}}